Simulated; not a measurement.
{"series": "Core levels after adsorption of GaMe3 on α-cristobalite SiO₂(101)", "what_changes": "how the surface is ended", "about": "These values are gathered from the members' own records, and the series may have further members that aren't given here. A pair of members is compared in the methods that have both. The methods disagree on it if two put it in opposite orders, each by more than any stated margin, and it's otherwise too close to tell if one is within that margin. Signs are counted likewise. A percentage is null where the mean size is within the margin. Agreement between methods doesn't show that they're right.", "quantities": [{"quantity": "Ga 2p3/2 binding energy from the clean face's vacuum level, in eV", "methods_and_checks": ["Plane-wave PAW DFT in VASP 6.6.1, as the difference of total energies with and without a core hole, corrected on a surface for the hole's periodic images. Each functional takes the same structure, which r²SCAN+rVV10 in our DFT code relaxed, mostly from a learned potential's proposal. Each element's binding energies are tied to one measured line, so the functionals' agreement on their size shows little, and it's their changes between members that test them. The runs have a frozen core, and on our test molecules r²SCAN's 2p shifts of Al, Si, P and S were on average 6 to 7% larger than all-electron PySCF's, by up to 0.6 eV, and some metals' were off by as large a share or more. A small shift whose initial- and final-state parts nearly cancel can be off by a larger one. A member with unlike atoms of an element gives the sort that its note names. Unless the quantity names an element, that atom can be of another element from one member to the next, as the one that binds comes first. Outside metals each face has its own zero, its vacuum level, so a change of binding energy between faces includes that of their potentials, and spectra wouldn't show it as it stands. Members can differ in their site and coverage, and their own records have the known errors."], "members": [{"member": "α-cristobalite SiO₂(101) with 4.9 single silanols per nm²", "note": "2p3/2 of Ga in GaMe3, bonded to 3 C, and to O of the surface; its sort is unchecked against measurements", "r²SCAN": 1121.96, "HSE06": 1121.95, "PBEsol": 1121.83}, {"member": "α-cristobalite SiO₂(101) with 2.4 OSiMe₃ and 2.4 OH per nm²", "note": "2p3/2 of Ga in GaMe3, bonded to 3 C, and to O of the surface; its sort is unchecked against measurements", "r²SCAN": 1121.3, "HSE06": 1121.27, "PBEsol": 1121.15}], "agreement": {"margin": 0.1, "all methods": {"on_each_member's_sign": {"agree": 2, "disagree": 0}, "on_each_pair's_order": {"agree": 1, "disagree": 0}}, "HSE06 against r²SCAN": {"on_each_member's_sign": {"agree": 2, "disagree": 0}, "on_each_pair's_order": {"agree": 1, "disagree": 0}, "mean_difference": -0.02, "mean_absolute_difference_as_percent_of_the_mean_size": 0.0, "mean_absolute_difference_in_changes_between_members_as_percent_of_their_mean_size": 3.0}, "PBEsol against r²SCAN": {"on_each_member's_sign": {"agree": 2, "disagree": 0}, "on_each_pair's_order": {"agree": 1, "disagree": 0}, "mean_difference": -0.14, "mean_absolute_difference_as_percent_of_the_mean_size": 0.0, "mean_absolute_difference_in_changes_between_members_as_percent_of_their_mean_size": 3.0}}}, {"quantity": "shift from free GaMe3's Ga bonded to 3 C, in eV", "methods_and_checks": ["Plane-wave PAW DFT in VASP 6.6.1, as the difference of total energies with and without a core hole, corrected on a surface for the hole's periodic images. Each functional takes the same structure, which r²SCAN+rVV10 in our DFT code relaxed, mostly from a learned potential's proposal. Each element's binding energies are tied to one measured line, so the functionals' agreement on their size shows little, and it's their changes between members that test them. The runs have a frozen core, and on our test molecules r²SCAN's 2p shifts of Al, Si, P and S were on average 6 to 7% larger than all-electron PySCF's, by up to 0.6 eV, and some metals' were off by as large a share or more. A small shift whose initial- and final-state parts nearly cancel can be off by a larger one. A member with unlike atoms of an element gives the sort that its note names. Unless the quantity names an element, that atom can be of another element from one member to the next, as the one that binds comes first. Outside metals each face has its own zero, its vacuum level, so a change of binding energy between faces includes that of their potentials, and spectra wouldn't show it as it stands. Members can differ in their site and coverage, and their own records have the known errors."], "members": [{"member": "α-cristobalite SiO₂(101) with 4.9 single silanols per nm²", "note": "2p3/2 of Ga in GaMe3, bonded to 3 C, and to O of the surface; counted from free GaMe3's Ga bonded to 3 C; its sort is unchecked against measurements", "r²SCAN": -1.2, "HSE06": -1.21, "PBEsol": -1.24}, {"member": "α-cristobalite SiO₂(101) with 2.4 OSiMe₃ and 2.4 OH per nm²", "note": "2p3/2 of Ga in GaMe3, bonded to 3 C, and to O of the surface; counted from free GaMe3's Ga bonded to 3 C; its sort is unchecked against measurements", "r²SCAN": -1.86, "HSE06": -1.88, "PBEsol": -1.93}], "agreement": {"margin": 0.1, "all methods": {"on_each_member's_sign": {"agree": 2, "disagree": 0}, "on_each_pair's_order": {"agree": 1, "disagree": 0}}, "HSE06 against r²SCAN": {"on_each_member's_sign": {"agree": 2, "disagree": 0}, "on_each_pair's_order": {"agree": 1, "disagree": 0}, "mean_difference": -0.015, "mean_absolute_difference_as_percent_of_the_mean_size": 1.0, "mean_absolute_difference_in_changes_between_members_as_percent_of_their_mean_size": 1.5}, "PBEsol against r²SCAN": {"on_each_member's_sign": {"agree": 2, "disagree": 0}, "on_each_pair's_order": {"agree": 1, "disagree": 0}, "mean_difference": -0.055, "mean_absolute_difference_as_percent_of_the_mean_size": 3.6, "mean_absolute_difference_in_changes_between_members_as_percent_of_their_mean_size": 4.5}}}, {"quantity": "C 1s binding energy from the clean face's vacuum level, in eV", "methods_and_checks": ["Plane-wave PAW DFT in VASP 6.6.1, as the difference of total energies with and without a core hole, corrected on a surface for the hole's periodic images. Each functional takes the same structure, which r²SCAN+rVV10 in our DFT code relaxed, mostly from a learned potential's proposal. Each element's binding energies are tied to one measured line, so the functionals' agreement on their size shows little, and it's their changes between members that test them. The runs have a frozen core, and on our test molecules r²SCAN's 2p shifts of Al, Si, P and S were on average 6 to 7% larger than all-electron PySCF's, by up to 0.6 eV, and some metals' were off by as large a share or more. A small shift whose initial- and final-state parts nearly cancel can be off by a larger one. A member with unlike atoms of an element gives the sort that its note names. Unless the quantity names an element, that atom can be of another element from one member to the next, as the one that binds comes first. Outside metals each face has its own zero, its vacuum level, so a change of binding energy between faces includes that of their potentials, and spectra wouldn't show it as it stands. Members can differ in their site and coverage, and their own records have the known errors."], "members": [{"member": "α-cristobalite SiO₂(101) with 4.9 single silanols per nm²", "note": "1s of C in GaMe3, bonded to 3 H and Ga; its sort is unchecked against measurements", "r²SCAN": 288.81, "HSE06": 288.82, "PBEsol": 288.88}, {"member": "α-cristobalite SiO₂(101) with 2.4 OSiMe₃ and 2.4 OH per nm²", "note": "1s of C in GaMe3, bonded to 3 H and Ga; its sort is unchecked against measurements", "r²SCAN": 288.08, "HSE06": 288.09, "PBEsol": 288.14}], "agreement": {"margin": 0.1, "all methods": {"on_each_member's_sign": {"agree": 2, "disagree": 0}, "on_each_pair's_order": {"agree": 1, "disagree": 0}}, "HSE06 against r²SCAN": {"on_each_member's_sign": {"agree": 2, "disagree": 0}, "on_each_pair's_order": {"agree": 1, "disagree": 0}, "mean_difference": 0.01, "mean_absolute_difference_as_percent_of_the_mean_size": 0.0, "mean_absolute_difference_in_changes_between_members_as_percent_of_their_mean_size": 0.0}, "PBEsol against r²SCAN": {"on_each_member's_sign": {"agree": 2, "disagree": 0}, "on_each_pair's_order": {"agree": 1, "disagree": 0}, "mean_difference": 0.065, "mean_absolute_difference_as_percent_of_the_mean_size": 0.0, "mean_absolute_difference_in_changes_between_members_as_percent_of_their_mean_size": 1.4}}}, {"quantity": "shift from free GaMe3's C bonded to 3 H and Ga, in eV", "methods_and_checks": ["Plane-wave PAW DFT in VASP 6.6.1, as the difference of total energies with and without a core hole, corrected on a surface for the hole's periodic images. Each functional takes the same structure, which r²SCAN+rVV10 in our DFT code relaxed, mostly from a learned potential's proposal. Each element's binding energies are tied to one measured line, so the functionals' agreement on their size shows little, and it's their changes between members that test them. The runs have a frozen core, and on our test molecules r²SCAN's 2p shifts of Al, Si, P and S were on average 6 to 7% larger than all-electron PySCF's, by up to 0.6 eV, and some metals' were off by as large a share or more. A small shift whose initial- and final-state parts nearly cancel can be off by a larger one. A member with unlike atoms of an element gives the sort that its note names. Unless the quantity names an element, that atom can be of another element from one member to the next, as the one that binds comes first. Outside metals each face has its own zero, its vacuum level, so a change of binding energy between faces includes that of their potentials, and spectra wouldn't show it as it stands. Members can differ in their site and coverage, and their own records have the known errors."], "members": [{"member": "α-cristobalite SiO₂(101) with 4.9 single silanols per nm²", "note": "1s of C in GaMe3, bonded to 3 H and Ga; counted from free GaMe3's C bonded to 3 H and Ga; its sort is unchecked against measurements", "r²SCAN": -0.77, "HSE06": -0.77, "PBEsol": -0.79}, {"member": "α-cristobalite SiO₂(101) with 2.4 OSiMe₃ and 2.4 OH per nm²", "note": "1s of C in GaMe3, bonded to 3 H and Ga; counted from free GaMe3's C bonded to 3 H and Ga; its sort is unchecked against measurements", "r²SCAN": -1.49, "HSE06": -1.51, "PBEsol": -1.54}], "agreement": {"margin": 0.1, "all methods": {"on_each_member's_sign": {"agree": 2, "disagree": 0}, "on_each_pair's_order": {"agree": 1, "disagree": 0}}, "HSE06 against r²SCAN": {"on_each_member's_sign": {"agree": 2, "disagree": 0}, "on_each_pair's_order": {"agree": 1, "disagree": 0}, "mean_difference": -0.01, "mean_absolute_difference_as_percent_of_the_mean_size": 0.9, "mean_absolute_difference_in_changes_between_members_as_percent_of_their_mean_size": 2.8}, "PBEsol against r²SCAN": {"on_each_member's_sign": {"agree": 2, "disagree": 0}, "on_each_pair's_order": {"agree": 1, "disagree": 0}, "mean_difference": -0.035, "mean_absolute_difference_as_percent_of_the_mean_size": 3.1, "mean_absolute_difference_in_changes_between_members_as_percent_of_their_mean_size": 4.2}}}, {"quantity": "shift from the substrate's own line, of a surface atom that the species has changed, in eV", "methods_and_checks": ["Plane-wave PAW DFT in VASP 6.6.1, as the difference of total energies with and without a core hole, corrected on a surface for the hole's periodic images. Each functional takes the same structure, which r²SCAN+rVV10 in our DFT code relaxed, mostly from a learned potential's proposal. Each element's binding energies are tied to one measured line, so the functionals' agreement on their size shows little, and it's their changes between members that test them. The runs have a frozen core, and on our test molecules r²SCAN's 2p shifts of Al, Si, P and S were on average 6 to 7% larger than all-electron PySCF's, by up to 0.6 eV, and some metals' were off by as large a share or more. A small shift whose initial- and final-state parts nearly cancel can be off by a larger one. A member with unlike atoms of an element gives the sort that its note names. Unless the quantity names an element, that atom can be of another element from one member to the next, as the one that binds comes first. Outside metals each face has its own zero, its vacuum level, so a change of binding energy between faces includes that of their potentials, and spectra wouldn't show it as it stands. Members can differ in their site and coverage, and their own records have the known errors."], "members": [{"member": "α-cristobalite SiO₂(101) with 4.9 single silanols per nm²", "note": "1s of surface O bonded to H and Si, and to Ga of the species; its sort is unchecked against measurements", "r²SCAN": 0.81, "HSE06": 0.82, "PBEsol": 0.75}, {"member": "α-cristobalite SiO₂(101) with 2.4 OSiMe₃ and 2.4 OH per nm²", "note": "1s of surface O bonded to H and Si, and to Ga of the species; its sort is unchecked against measurements", "r²SCAN": 1.05, "HSE06": 1.05, "PBEsol": 0.97}], "agreement": {"margin": 0.1, "all methods": {"on_each_member's_sign": {"agree": 2, "disagree": 0}, "on_each_pair's_order": {"agree": 1, "disagree": 0}}, "HSE06 against r²SCAN": {"on_each_member's_sign": {"agree": 2, "disagree": 0}, "on_each_pair's_order": {"agree": 1, "disagree": 0}, "mean_difference": 0.005, "mean_absolute_difference_as_percent_of_the_mean_size": 0.5, "mean_absolute_difference_in_changes_between_members_as_percent_of_their_mean_size": 4.2}, "PBEsol against r²SCAN": {"on_each_member's_sign": {"agree": 2, "disagree": 0}, "on_each_pair's_order": {"agree": 1, "disagree": 0}, "mean_difference": -0.07, "mean_absolute_difference_as_percent_of_the_mean_size": 7.5, "mean_absolute_difference_in_changes_between_members_as_percent_of_their_mean_size": 8.3}}}]}